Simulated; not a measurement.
{"formula": "YAu2Al3", "space_group": "P6/mmm", "property": "relaxed structure and formation energy", "method": {"name": "r²SCAN", "program": "our DFT code", "known_error": "On alloys and other crystals with few anions or none in our tests, it missed measured formation enthalpies by 0.05 eV per atom and volumes by 1.5% on average. Its competing phases and elements may have used any of our builds. Put on one zero, their energies agreed within 0.13 meV per atom in nine of ten, but about one magnetic run in fifty ended in another state."}, "notes": ["A learned potential took the relaxation's first steps, and DFT finished it. No distortion of lower symmetry was looked for, except any that an order of spins or orbitals brings, so the crystal may be unstable against one.", "The values with spin–orbit coupling rest on a further run, with no atom moved. All the others leave it out. In our tests on six compounds, our DFT code and VASP differed by 0.01 eV per atom on average in the coupling's effect on the formation energy.", "The hull is built from a list of measured and predicted phases of these elements, in the same method. Most of those were relaxed by a learned potential and then loosely by DFT, which in a few left the potential's cell as it was.", "In our tests the cohesive energies of 22 transition metals missed by 0.4 eV per atom on average, and a compound carries its elements' errors in proportion.", "The states at the Fermi level are averaged over about 0.1 eV.", "The formation energy is relative to hcp Y (ferromagnetic in r²SCAN, unlike the real metal; the moments lower that metal by about 40 meV per Y atom), fcc Au and fcc Al."], "values": {"formation_energy_eV_per_atom": -0.651, "energy_above_hull_meV_per_atom": 66, "cohesive_energy_eV_per_atom": 4.27, "band_gap_eV": 0.0, "states_at_fermi_level_per_eV_per_atom": 0.25, "unenhanced_sommerfeld_coefficient_mJ_per_K2_per_mol_of_atoms": 0.59, "density_g_per_cm3": 8.4, "volume_Å3_per_atom": 18.57, "magnetic_order": "none", "formation_energy_with_spin_orbit_eV_per_atom": -0.673, "band_gap_with_spin_orbit_eV": 0.0, "states_at_fermi_level_with_spin_orbit_per_eV_per_atom": 0.25, "dimensions_of_bonding": 3, "is_polar": false, "nearest_neighbours_Å": {"Au–Al": 2.66, "Y–Au": 3.17}, "neighbours": {"Y": "6 Au at 3.17 Å and 12 Al at 3.48 Å", "Au": "6 Al at 2.66 Å, 3 Y at 3.17 Å and 3 Au at 3.17 Å", "Al": "4 Au at 2.66 Å, 4 Al at 2.75 Å and 4 Y at 3.48 Å [icosahedron]"}, "lowest_mixture_of_other_formulas": [{"formula": "Y4Au9Al13", "space_group": "P-6m2", "share_of_atoms": 0.788, "formation_energy_eV_per_atom": -0.708, "structure_is_by_analogy": true}, {"formula": "Y3Au4Al7", "space_group": "C2/m", "share_of_atoms": 0.212, "formation_energy_eV_per_atom": -0.75, "structure_is_from": "Alexandria"}], "energy_above_that_mixture_meV_per_atom": 66}, "structure": {"cell": {"a": 5.494, "c": 4.263}, "sites": [["Y", "1a", 0, 0, 0], ["Au", "2c", "1/3", "2/3", 0], ["Al", "3g", 0.5, 0, 0.5]], "relaxed_in": "r²SCAN", "before_relaxation": {"source": "a calculated one from the Alexandria database", "space_group": "P6/mmm", "cell": {"a": 5.544, "c": 4.276}, "sites": [["Y", "1a", 0, 0, 0], ["Au", "2c", "1/3", "2/3", 0], ["Al", "3g", 0.5, 0, 0.5]]}}, "notes_on_the_results": {"notes": ["Another structure of this formula, one from Alexandria in space group C2/m, lies 43 meV per atom below the crystal. That structure has a formation energy of −0.694 eV per atom and 18.9 Å³ per atom, and is listed with 18 atoms in its primitive cell. On its own mesh of k-points, that structure's gap is zero in r²SCAN.", "No lower state came from starting with parallel or opposed spins."]}, "run_times": {"relaxation_and_ground_state": ["The learned potential PET-MAD, first guess at the structure, which DFT may not use (6 atoms): 8 s on 4 vCPUs (AMD EPYC).", "Our DFT code, r²SCAN single point, 8 runs: from 6 s (6 atoms, 392 k-points, light settings) to 27 s (12 atoms, 196 k-points, spin-polarised, light settings) on 4 vCPUs (Intel Xeon), summing to 1.9 min.", "Our DFT code, r²SCAN single point, 2 runs (12 atoms, 192 k-points, spin-polarised, light settings): 12 to 13 s each on 16 vCPUs (Intel Xeon).", "Our DFT code, r²SCAN relaxation (6 atoms, 441 k-points, 4 steps): 11 s on 4 vCPUs (Intel Xeon).", "Our DFT code, r²SCAN single point with band energies (6 atoms, 441 k-points, bands at 171 k-points): 17 s on 4 vCPUs (Intel Xeon).", "Our DFT code, r²SCAN single point with density of states (6 atoms, 189 k-points, 1,512-point k-mesh for the density of states): 11 s on 4 vCPUs (Intel Xeon).", "Our DFT code, r²SCAN+SOC single point with density of states (6 atoms, 189 k-points, 1,512-point k-mesh for the density of states): 9 s on 16 vCPUs (Intel Xeon).", "Together these used 20 vCPU-minutes."]}}